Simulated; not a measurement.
{"formula": "MgNb3O8", "space_group": "Cm", "property": "effective masses", "method": {"name": "r²SCAN without spin–orbit coupling or phonons, as the bare bands' conductivity masses, averaged over each edge's carriers at 300 K", "program": "The DFT code and BoltzTraP2 26.3.1", "known_error": "We have no test on magnets, whose masses depend strongly on the functional."}, "notes": ["A carrier's mass is the harmonic mean over directions.", "The distance to the next band is the least at one k-point, among the states within 0.1 eV of the edge.", "The masses are averaged over magnetic domains.", "The moments are held in their order, which a real crystal may have lost at 300 K. Another order, even of nearly the same energy, can halve or double a heavy mass.", "Values are capped at 50 mₑ. A heavier mass is only rough, and the interpolation's noise can make it far too light.", "The remaining notes are on the crystal's structure and ground state.", "r²SCAN can choose the wrong magnetic order, or give one to a crystal that really has none."], "caution": "Some of these results are doubtful; see the notes after them.", "values": {"electron_mass_mₑ": 2.7, "electron_masses_by_direction_mₑ": {"along b": 1.1, "along a": 4.4, "normal to the ab plane": "over 50"}, "electron_density_of_states_mass_mₑ": 7.7, "effective_density_of_conduction_states_at_300_K_per_cm3": 5.4e+20, "distance_to_the_next_conduction_band_of_its_spin_eV": 0.14, "hole_mass_mₑ": 1.1, "hole_masses_by_direction_mₑ": {"along b": 0.76, "along a": 0.77, "normal to the ab plane": "over 50"}, "hole_density_of_states_mass_mₑ": 4.3, "effective_density_of_valence_states_at_300_K_per_cm3": 2.2e+20, "distance_to_the_next_valence_band_of_its_spin_eV": "over 3"}, "structure": {"cell": {"a": 12.596, "b": 3.922, "c": 6.759, "beta": 106.8}, "sites": [["Mg", "2a", 0, 0, 0], ["Nb", "2a", 0.0941, 0, 0.5755], ["Nb", "2a", 0.301, 0, 0.016], ["Nb", "2a", 0.3999, 0, 0.6035], ["O", "2a", 0.061, 0, 0.3035], ["O", "2a", 0.1474, 0, 0.9292], ["O", "2a", 0.2541, 0, 0.6558], ["O", "2a", 0.3394, 0, 0.3123], ["O", "2a", 0.4478, 0, 0.9309], ["O", "2a", 0.5684, 0, 0.615], ["O", "2a", 0.8271, 0, 0.0105], ["O", "2a", 0.9385, 0, 0.6457]], "relaxed_in": "r²SCAN", "starting_structure": "a calculated one from the Alexandria database"}, "ground_state": {"method": "r²SCAN", "program": "dft", "energy_above_hull_meV_per_atom": 56, "magnetic_order": "antiferromagnetic"}, "notes_on_the_results": {"notes": ["Electrons: 1.13 mₑ along b, 4.43 along a and 66 normal to the ab plane, with a harmonic mean of 2.67. Their density-of-states mass, with all bands and valleys, is 7.70 mₑ. At the edge's own wavevector, the next band of its spin lies 0.49 eV higher. Among the states within 0.1 eV of the edge, that vertical distance falls to about 0.14 eV.", "Holes: 0.76 mₑ along b, 0.77 along a and 130 normal to the ab plane, with a harmonic mean of 1.15. Their density-of-states mass, with all bands and valleys, is 4.27 mₑ. At the edge's own wavevector, the next band of its spin lies 3.53 eV lower. Among the states within 0.1 eV of the edge, that vertical distance falls to about 3.30 eV.", "The gap of these bands, 0.15 eV, is well under HSE06's, 0.71, but HSE06 can overstate the gaps of such compounds, so either may be the nearer.", "The real crystal may be a metal, without these band edges.", "The magnetic cell is twice as large as the crystal's primitive cell. That folds the bands, so the next band can be the same one, brought from another wavevector.", "The remaining notes are on the crystal's structure and ground state.", "In r²SCAN, a gap as narrow as this crystal's is often half the real one, or less."]}, "run_times": {"this_property": ["r²SCAN single point with band energies, 6 runs (24 atoms, 320 k-points, spin-polarised): from 1.8 min (bands at 2 k-points) to 4.8 min (bands at 320 k-points) on 16 vCPUs (AMD EPYC), summing to 19 min.", "BoltzTraP2, band interpolation and Boltzmann transport (24 atoms, 8 bands, 595 irreducible k-points): 12 s on 4 vCPUs (AMD EPYC).", "Together these used 5.0 vCPU-hours."]}}